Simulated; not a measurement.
{"formula": "GdFe2Si2", "space_group": "I4/mmm", "property": "orbital make-up of the electronic states", "method": {"name": "r²SCAN, with Löwdin's projections of the states", "program": "our DFT code", "known_error": "In our tests on 61 crystals, our DFT code and VASP agreed within 0.05 eV on a centre and 1 point on a share nine times in ten, but another choice of orbitals often changes a share by 10 to 60% of itself, and typically moves a centre by 0.1 eV, or by 0.3 for an early metal's d and 0.7 for a metal's p."}, "notes": ["Our DFT code projects the states on free atoms' orbitals, made orthogonal by Löwdin's method, and our own script averages over energy, so counts and shares are approximate.", "A shell's centre is the mean energy of the middle 80% of its filled states, over all its element's atoms, and its marks are the means around their 10% and 90% points. Its count includes its share of the bonds, so a formally empty shell has one too.", "r²SCAN puts Gd's filled 4f states about 3 eV too high, and its empty ones too low.", "Energies are from the Fermi level, and states are counted down to −12 eV, or −17 for Gd 5d and Si 3p. A shell may have gaps between its marks, so its centre is a mean and needn't be a level. Weight in a distant band can pull a mark far out, and the centre too.", "Densities of states are of both spins, and are converged to about 5%, except beside narrow peaks and in dips. Those at the Fermi level are averaged over about 0.1 eV, so beside a steep edge they take in its tail.", "The rest of the states lies in shells that aren't named, such as most elements' outer s, or in no orbital, as between the atoms. Most metals' empty p shells aren't projected on, so their neighbours' counts and shares take in part of that weight.", "The d shell of Gd is wide enough to take in part of the neighbours' states, so its weight in the filled states and at the Fermi level can be too high.", "These states are calculated without spin–orbit coupling, which would split Gd 4f.", "The remaining notes are on the crystal's structure and ground state.", "r²SCAN can give a metal moments that are too large, or that the real one lacks, and can choose the wrong order."], "values": {"filled_shells": {"Gd 5d": {"electrons_per_atom": 2.4, "centre_eV": -2.89, "lower_mark_eV": -8.2, "upper_mark_eV": -0.5}, "Gd 4f": {"electrons_per_atom": 7.0, "centre_eV": -4.81, "lower_mark_eV": -4.9, "upper_mark_eV": -4.7}, "Fe 3d": {"electrons_per_atom": 6.8, "centre_eV": -2.65, "lower_mark_eV": -4.4, "upper_mark_eV": -0.7}, "Si 3p": {"electrons_per_atom": 3.1, "centre_eV": -3.34, "lower_mark_eV": -6.2, "upper_mark_eV": -1.1}}, "states_at_the_fermi_level_per_eV_per_atom": 0.27, "mean_states_per_eV_per_atom_in_ranges_from_the_fermi_level": {"−1.5 to 0 eV": 0.71, "−0.3 to 0 eV": 0.36, "0 to 0.3 eV": 0.27, "0 to 1.5 eV": 0.65}, "shares_at_the_fermi_level_percent": {"Fe 3d": 47, "Gd 5d": 24, "Si 3p": 19, "Gd 4f": 1, "the rest": 9}, "states_at_the_fermi_level_per_eV_per_atom_of_its_element": {"Gd 5d": 0.32, "Gd 4f": 0.011, "Fe 3d": 0.31, "Si 3p": 0.13}}, "structure": {"cell": {"a": 3.88, "c": 10.48}, "sites": [["Gd", "2a", 0, 0, 0], ["Fe", "4d", 0, 0.5, 0.25], ["Si", "4e", 0, 0, 0.3842]], "relaxed_in": "r²SCAN", "starting_structure": "a calculated one from the Materials Project"}, "ground_state": {"method": "r²SCAN", "program": "our DFT code", "energy_above_hull_meV_per_atom": 0, "magnetic_order": "ferromagnetic"}, "notes_on_the_results": {"notes": ["Within 1.5 eV of the Fermi level the density of states, per eV and atom and averaged over about 0.1 eV, is highest (1.16) at +1.05 eV. It stays above half of that from +0.63 to +1.43 eV. Within 1.5 eV of the Fermi level it is lowest (0.23) at +0.10 eV."]}, "run_times": {"this_property": ["Our DFT code, r²SCAN single point with density of states (5 atoms, 10×10×10 k-mesh, 18×18×18 k-mesh for the density of states, spin-polarised): 18 s on 16 vCPUs (AMD EPYC)."]}}